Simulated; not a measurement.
{"formula": "Ca3PdSi3", "space_group": "Cmcm", "property": "electric field gradients and quadrupole couplings", "method": {"name": "r²SCAN", "program": "our DFT code", "known_error": "In our tests on 74 crystals, 83 quadrupole couplings of various elements lay typically 10% from the measured ones, and within 25% four times in five, though small ones can be far off."}, "notes": ["The gradients are for atoms at rest. Vzz is the tensor's principal value of largest size. A coupling is the size of eQVzz/h, for the isotope's tabulated quadrupole moment Q (Stone, IAEA, INDC(NDS)-0833, 2021). A site's number counts its element's sites in the structure's order.", "The gradient at Pd is what is left of large parts that cancel. In our repeats of gradients over 0.3 × 10²¹ V/m² that passed our other checks, our DFT code's and VASP's sizes differed by over a quarter at 3 of 36 sites of Pd and 12 of 55 of Pt."], "caution": "Some of these results are doubtful; see the notes after them.", "values": {"sites": {"Ca1": {"Vzz_1e21_V_per_m2": -0.37, "asymmetry": 0.87, "Vzz_axis": "along c (towards a neighbouring Pd)", "isotope": "43Ca", "quadrupole_coupling_size_MHz": 0.365, "highest_NQR_line_MHz": 0.072}, "Ca2": {"Vzz_1e21_V_per_m2": -1.52, "asymmetry": 0.29, "Vzz_axis": "at 53° to its shortest bond (to Si)", "isotope": "43Ca", "quadrupole_coupling_size_MHz": 1.49, "highest_NQR_line_MHz": 0.318}, "Pd": {"Vzz_1e21_V_per_m2": 6.9, "asymmetry": 0.43, "isotope": "105Pd", "quadrupole_coupling_size_MHz": 110, "highest_NQR_line_MHz": 31.9}, "Si1": {"Vzz_1e21_V_per_m2": -4.38, "asymmetry": 0.76}, "Si2": {"Vzz_1e21_V_per_m2": 4.12, "asymmetry": 0.58}}}, "structure": {"cell": {"a": 4.234, "b": 10.673, "c": 13.274}, "sites": [["Ca", "4c", 0, 0.0123, 0.25], ["Ca", "8f", 0, 0.276, 0.6038], ["Pd", "4a", 0, 0, 0], ["Si", "4c", 0, 0.3104, 0.25], ["Si", "8f", 0, 0.4346, 0.0909]], "relaxed_in": "r²SCAN", "starting_structure": "a calculated one from the Alexandria database"}, "ground_state": {"method": "r²SCAN", "program": "our DFT code", "energy_above_hull_meV_per_atom": 43, "magnetic_order": "none"}, "notes_on_the_results": {"notes": ["At Pd, Si1 and Si2, a coarser mesh of k-points may change the gradient by up to a quarter, or by 0.04 × 10²¹ V/m² where it is small.", "Where the asymmetry is near 1, Vzz's sign and axis say little."]}, "run_times": {"this_property": ["Our DFT code, r²SCAN single point with electric field gradients, 2 runs (14 atoms): 16 s (324 k-points) and 25 s (648 k-points) on 16 vCPUs (Intel Xeon)."]}}